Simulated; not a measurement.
{"property": "formation energy and charge levels of a defect in a 2D semiconductor or insulator", "host": "monolayer MoSSe (Janus 2H)", "formula": "MoSSe", "defect": "Te on a site of S", "symbol": "Te_S", "series": ["Atoms on a site of S, in monolayer MoSSe, with what is put in changing", "Monolayers with Te on the site of an anion, with the host changing"], "method": "Plane-wave PAW DFT in our DFT code, on a free-standing monolayer that repeats only in its plane, with no symmetry and no vibrations. r²SCAN+rVV10 made 57 rough relaxations in a cell of 48 sites at one k-point, from different sites, remade bonds, random moves and net spins, and from the lowest neutral shapes among 120 relaxations in the learned potential PET-MAD and in another. r²SCAN+rVV10 relaxed the lowest few at each charge in the main cell of 108 sites at Γ, and HSE06, which has no dispersion here, relaxed the lowest few of those, and each charge's shape at the next. r²SCAN+rVV10 also tried HSE06's lowest. rev-vdW-DF2 relaxed only r²SCAN+rVV10's lowest, or failing that HSE06's. Each of these three functionals has its own lattice, which is held. Forces were brought under 0.025 eV/Å. The charges from −2 to +2 were tried. The screened hybrid is a single point on HSE06's structure. It is r²SCAN with a share of exact exchange that follows the sheet's calculated screening, from 6% at short range to 100% at long range. Spin–orbit coupling is only in the values that name it, which are single points with any moment along the normal. Each listed charge's lowest state in the main cell was tested by our DFT code's search for lower electronic states. A charged cell is corrected to a lone defect by our own form of the dielectric-slab correction (after Komsa and others, Phys. Rev. X 4, 031044), with r²SCAN+rVV10's static polarisabilities and the far atoms' potentials.", "lab_check_and_known_error": "This kind missed its lab check for levels, sites and ionisation energies, and passed it for the type of doping. The levels were measured by tunnelling in Mo and W dichalcogenides on substrates, while these sheets are free, and are themselves uncertain by 0.1 to 0.35 eV. With spin–orbit shifts added, HSE06's one-electron levels missed 21 measured depths by 0.30 eV on average (14% of the gap, against a mark of 10%), mostly by being shallower, and ordered 87% of clearly different pairs rightly. Its charge transition levels missed 12 by 0.29 eV (15%), the screened hybrid's by 0.27 (14%), and both ordered only 55% rightly. HSE06 had the measured type of doping in 24 of 26 cases, and the site, shape or spin in 10 of 14, some of them measured on thicker crystals, and two hosts' ionisation energies missed by 3% on average. Before doubtful measurements were set aside those were 25 of 29, 10 of 15 and, for three hosts, 6%. No formation energy was checked against a measurement. In r²SCAN+rVV10, and mostly in Mo and W dichalcogenides, a cell about twice as large moved formation energies and levels by 0.02 eV on average (under 1% of the mean energy or gap), though a shallow carrier's can move by 0.2. In that functional VASP repeated 49 formation energies to 0.02 eV on average (0.7% of their mean size), and 99 levels to under 0.01 eV (0.3% of the gap). In 59 cases from across this kind, a search with three times the starts found an HSE06 state that was over 0.1 eV lower (4% of a typical gap) at 10 of 195 charges, by up to 0.85 eV, though at none in a Mo or W dichalcogenide.", "definitions": "A defect counts as named while its guests stay near their sites and no other atom leaves its own by most of a bond. Other defects of the same atoms, such as swaps, weren't searched in full. Charge transition levels are thermodynamic, between the lowest shapes and spins found at each charge, and include the weakly screened energy of charging a sheet in vacuum. Of the band gaps, only the screened hybrid's and G₀W₀'s have that energy too, so a level just beyond another method's edge (a negative depth) can be inside a free sheet's gap. The screened hybrid's depths can be a few tenths of an eV too large, as its gap is mostly wider than G₀W₀'s and lacks spin–orbit coupling. A substrate or a dielectric would narrow the gap, and make donors and acceptors shallower. A carrier spreads over the cell if its mean weight on the outer half of the atoms is over 60% of that on all. A charge that is only such a carrier isn't counted, and a method that doesn't hold a charge has no value for its levels. A defect that is positive at mid-gap acts as a donor, and one that is negative as an acceptor, while a neutral one may still be a deep trap. There two charges are given where a level lies within 0.1 eV, and a neutral defect's spread carrier counts as given up. The screening length is 2π times the in-plane polarisability. One-electron levels are Kohn–Sham eigenvalues above that method's valence band, aligned by the far atoms with no charge correction. They're among the ten bands on either side of the last filled one, less those that spread over the cell. Without spin or spin–orbit coupling each holds two electrons. HSE06's solid reservoirs have r²SCAN+rVV10's cells, which are scaled to its own minimum unless they hold layers, chains or molecules. In a limit that is rich in one of the host's elements, the monolayer sets the other's, and no further compound is considered. A method in which the monolayer is unstable against its elements has no such limits. Heights count from the bent sheet, and nearest atoms are in Å from the defect's middle, with z along the normal. Moments are Hirshfeld's. A small v is a vacancy.", "notes": ["At the charge +2, r²SCAN+rVV10 didn't hold a further hole at the defect.", "At the charge +1, r²SCAN+rVV10 didn't hold a further hole at the defect.", "At the charge -1, r²SCAN+rVV10 didn't hold a further electron at the defect.", "At the charge -2, r²SCAN+rVV10 didn't hold a further electron at the defect."], "host_values": {"vacuum": "Energies count from the mean of the two faces' vacuum levels. In HSE06 that of the S face, at positive z, lies 0.78 eV above the Se face's.", "lattice_constants_Å": {"HSE06": [3.215], "r²SCAN+rVV10": [3.237], "rev-vdW-DF2": [3.236]}, "bonds_in_HSE06_Å": {"Mo–S": [2.4], "Mo–Se": [2.5]}, "band_gap_eV": {"HSE06": 2.1, "screened hybrid": 2.59, "r²SCAN+rVV10": 1.67, "rev-vdW-DF2": 1.61, "r²SCAN+rVV10 with spin–orbit coupling": 1.6, "G₀W₀ from r²SCAN, on HSE06's structure": 2.33}, "valence_band_from_the_vacuum_eV": {"HSE06": -6.07, "screened hybrid": -6.33, "r²SCAN+rVV10": -5.88, "rev-vdW-DF2": -5.86, "r²SCAN+rVV10 with spin–orbit coupling": -5.82}, "static_screening_length_in_r²SCAN+rVV10_Å": 46.3, "formation_energy_eV_per_formula_unit": {"HSE06": -2.58, "r²SCAN+rVV10": -2.38, "rev-vdW-DF2": -2.23}}, "formation_energy_when_neutral_eV": {"from solid Te (P3_121) and α-S": {"HSE06": 0.88, "r²SCAN+rVV10": 0.98, "rev-vdW-DF2": 0.98}}, "charge_with_the_Fermi_level_at_mid_gap": {"HSE06": "0", "screened hybrid": "0", "r²SCAN+rVV10": "0", "rev-vdW-DF2": "0"}, "charges_stable_within_the_gap": {"HSE06": [0], "screened hybrid": [0]}, "charge_transition_levels": [], "agreement_of_the_methods": "HSE06, r²SCAN+rVV10 and rev-vdW-DF2 agree on the sign of the formation energy from the elements, and span 0.10 eV, or 10% of the largest. HSE06, screened hybrid, r²SCAN+rVV10 and rev-vdW-DF2 agree on its charge at mid-gap.", "states": [{"charge": 0, "method": "HSE06", "net_spin_μB": 0, "structure": "One Te lies 0.42 Å outwards from a site of S, with 3 Mo at 2.70 Å.", "Bader_charges_e": ["Te -0.13"], "one_electron_levels_in_the_gap_eV": {"HSE06": [], "r²SCAN+rVV10 with spin–orbit coupling": []}, "nearest_atoms": ["Te 0.00 0.00 2.08", "Mo -1.65 0.96 0.17", "Mo 0.00 -1.91 0.17", "Mo 1.65 0.95 0.17", "Se 0.00 0.00 -1.44", "S 1.63 2.84 1.65", "S -3.27 0.00 1.65", "S -1.63 2.84 1.65", "S 1.64 -2.83 1.65", "S 3.27 0.00 1.65", "S -1.64 -2.83 1.65"]}], "run_times": ["r²SCAN+rVV10 single point in our DFT code (48 atoms): 18 s on 4 vCPUs (AMD EPYC).", "r²SCAN+rVV10 rough relaxations of the search, up to eight in turn, in our DFT code, 14 runs (48 atoms): 36 to 997 s each on 4 vCPUs (AMD EPYC 9755).", "relaxations with a learned potential, and not DFT (48 atoms): 4 s on one shared H100.", "relaxations with the learned potential PET-MAD, and not DFT (48 atoms): 87 s on 16 vCPUs (AMD EPYC).", "r²SCAN+rVV10 single point in our DFT code, 3 runs (108 atoms): 32 to 69 s each on 16 vCPUs (AMD EPYC, Intel Xeon 6975P-C).", "r²SCAN+rVV10 relaxation in our DFT code, 7 runs (108 atoms): 79 to 278 s each on 16 vCPUs (AMD EPYC 9755, Intel Xeon 6975P-C).", "HSE06 single point in our DFT code (108 atoms): 18 s on one H200.", "HSE06 relaxation in our DFT code (108 atoms): 13 s on one H100.", "HSE06 search for a lower electronic state in our DFT code (108 atoms): 53 s on one H100.", "r²SCAN+rVV10 search for a lower electronic state in our DFT code (108 atoms): 533 s on 16 vCPUs (Intel Xeon 6975P-C).", "screened hybrid single point in our DFT code (108 atoms): 24 s on one H200.", "screened hybrid single point with a search for a lower electronic state in our DFT code (108 atoms): 40 s on one H100.", "rev-vdW-DF2 single point in our DFT code (108 atoms): 30 s on 16 vCPUs (AMD EPYC).", "rev-vdW-DF2 relaxation with a search for a lower electronic state in our DFT code (108 atoms): 93 s on 16 vCPUs (AMD EPYC 9755).", "r²SCAN+rVV10 spin–orbit single point in our DFT code (108 atoms): 14 s on one H200.", "r²SCAN+rVV10 spin–orbit single point with a search for a lower electronic state in our DFT code (108 atoms): 19 s on one H100."]}